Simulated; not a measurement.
{"material": "amorphous SiO₂/largely crystalline HfO₂ with an oxide layer of Eu, at 3.6×10¹⁴ cations/cm²", "family": "thinner and thicker dipole layers between amorphous silica and largely crystalline hafnia", "design": {"dopant": "Eu", "codopant": null, "share": 50, "cations": 4}, "added_cations_1e14_per_cm2": {"Eu": 3.63}, "method": "Learned potentials made this structure. NEP89 quenched the two films, and PET-MAD relaxed them, and then, with every mass set to 25 u, melted the middle of the stack at 5000 K, held it at 3200 K for 4.5 ps, cooled it to 1400 K in 9 ps and then to 100 K, and relaxed it. r²SCAN in VASP at 420 eV (PAW, Γ point, dipole correction) then relaxed it for up to 12 steps, towards 0.12 eV/Å. Atoms tagged 0 stayed where the potentials put them, and those tagged 2 moved as one body. A threshold shift is the vacuum step of a blank, which is the same stack with a layer of HfO₂, less this stack's. The learned potential is poor for open 4f shells, so it melted Y in place of Eu, and only the DFT relaxation tells the two apart. There Eu is trivalent, with its 4f electrons held in the core, so their levels are left out of the gap. Our DFT code has no PAW file of Eu, Gd or Yb with 4f in the core, so VASP calculated these cells. The undoped ones are our DFT code's. The blank's layer has as many cations as this one. What HSE06 adds to the blank is taken from a blank with eight. No cell was tested for whether bonds still join the silica to the hafnia.", "check_against_measurements": "At this dose the method failed its check. With La, Al and Y, mean shifts from the blank were 0.165 V off, where predicting no shift gives 0.166, though the three came out in the measured order. From the stack with no layer, which wasn't the check's zero, they were 0.05 V off. The measured values were interpolated or scaled from other doses, and the other elements and quantities are unchecked at this one. No measured shift was compared for Eu.", "limits": "There is no silicon channel, gate metal or fixed charge, and the layer was put at the interface by hand. The potentials have no explicit long-range electrostatics. PET-MAD's energies favour large dipoles more than r²SCAN's do, so it probably exaggerates differences between layers. The slab's free faces can set its gap. The melt's height is fixed by an assumed volume for each oxide, which the added thickness mostly repeats.", "note": "This is one small glass. Its step scatters from glass to glass by 0.6 to 1.2 V, depending on the layer, so only the mean of many is a prediction. A state's shares are of its weight inside VASP's PAW spheres, and another division would give other shares.", "zero_of_the_shifts": "The blank only adds HfO₂ to HfO₂, which should shift nothing, yet its vacuum step lies 0.21 ± 0.05 V from that of the stack with no layer, for an unknown cause. So the zero of these shifts is unsure by about that much, and those from the blank were mostly more negative than the measured ones.", "threshold_shift_of_all_cells_V": {"mean": -0.26, "standard_error": 0.078, "cells": 127, "mean_from_the_stack_with_no_layer": -0.049}, "r2SCAN": {"vacuum_step_hafnia_less_silica_eV": -1.518, "slab_gap_eV": 4.436, "highest_filled_state_shares": {"O": 0.95, "Si": 0.01, "Hf": 0.01, "Eu": 0.03}, "lowest_empty_state_shares": {"O": 0.14, "Si": 0.0, "Hf": 0.7, "Eu": 0.16}, "threshold_shift_V": -0.097, "largest_force_left_eV_per_angstrom": 0.139, "dopants": {"Eu": {"effective_coordination_number": 4.93, "oxygen_bond_angstrom": 2.324, "share_of_its_oxygens_on_Si": 0.4, "share_of_its_oxygens_on_Hf": 0.75}}, "Si_O_Si_bridges": 44, "oxygens_on_one_Si": 9, "O_O_bonds": 0}, "structure_from_the_learned_potentials": {"cell_angstrom": [10.5, 10.5, 28.0], "elements": "O O Si O O O O Si O O O Si O O O Si O Si Si O O O O O O O Si O Si Si O O O Si O O Si O Si O Si O O O O Si O O Si O Si O O O O Si O O Si O O Si Si O O Si Si O Si Si O O O O Hf O O O O O O O O O Hf Hf O Hf Hf O O Hf O Hf O O O Hf O Hf Hf O O O O O O Hf Hf O O O Hf Hf O O Hf O Hf O O Hf O O O Hf O O O O Hf Hf O Hf O O O Hf O O O O Hf Hf Eu Eu O Eu O O O O O Eu", "tags": "1000100110000110010010110010011010101111100110011111001110000100111100112212111222122212111221121121212122212211121212112222122111122211211121211111111111", "positions_angstrom": [[5.6, 7.881, 10.097], [10.329, 9.98, 5.567], [3.38, 1.358, 6.27], [6.757, 5.049, 8.464], [1.197, 9.315, 9.55], [6.169, 8.656, 5.766], [4.841, 9.188, 7.949], [4.293, 7.254, 10.81], [2.823, 6.779, 14.733], [3.032, 5.545, 5.342], [8.821, 7.913, 5.643], [7.364, 7.682, 6.31], [7.902, 3.769, 6.495], [3.283, 9.237, 13.955], [4.989, 1.319, 10.287], [0.332, 0.782, 6.385], [10.494, 8.426, 7.675], [3.994, 2.182, 9.317], [10.331, 9.633, 8.764], [9.469, 2.91, 8.491], [9.496, 4.26, 10.872], [4.723, 3.605, 9.091], [4.337, 5.824, 10.042], [6.849, 9.935, 9.726], [10.488, 4.592, 6.787], [1.016, 7.548, 5.376], [10.314, 3.388, 9.79], [3.54, 8.05, 6.004], [9.413, 3.357, 6.93], [3.858, 7.719, 13.805], [2.634, 2.325, 10.173], [0.295, 0.471, 7.989], [0.289, 2.048, 10.583], [10.304, 8.426, 6.045], [9.648, 8.099, 14.131], [1.853, 0.997, 5.949], [1.594, 9.005, 11.032], [8.308, 0.949, 11.617], [5.072, 1.287, 11.924], [8.142, 3.903, 12.951], [1.734, 1.661, 11.349], [9.912, 2.078, 6.063], [6.963, 6.157, 6.006], [6.44, 4.634, 11.016], [0.912, 4.483, 9.249], [3.625, 4.202, 6.108], [1.872, 6.428, 7.507], [2.947, 8.146, 10.792], [8.039, 10.078, 10.865], [4.377, 7.066, 12.432], [5.599, 4.824, 9.643], [1.747, 10.495, 11.719], [3.558, 1.579, 7.877], [3.666, 2.724, 5.418], [8.944, 6.423, 12.232], [6.22, 8.717, 8.854], [5.638, 10.445, 12.576], [4.324, 0.111, 5.803], [2.386, 6.914, 6.023], [5.187, 4.408, 6.475], [7.48, 7.823, 7.91], [9.459, 7.928, 12.527], [4.714, 9.126, 6.348], [2.556, 3.998, 7.331], [0.445, 8.198, 11.866], [9.376, 4.885, 12.352], [6.518, 4.056, 12.532], [3.509, 1.541, 12.394], [6.7, 4.818, 6.852], [1.29, 4.928, 7.743], [0.124, 4.694, 13.33], [9.207, 9.715, 9.813], [6.393, 5.596, 22.594], [1.143, 8.35, 20.833], [4.806, 0.12, 18.399], [1.135, 5.623, 20.642], [0.922, 4.689, 16.746], [5.174, 6.839, 17.259], [7.607, 5.639, 16.321], [4.647, 8.352, 20.822], [4.646, 0.377, 20.637], [6.393, 0.346, 22.589], [8.254, 8.879, 11.989], [2.891, 5.598, 22.588], [9.896, 9.47, 21.131], [8.141, 1.633, 22.226], [4.082, 1.884, 17.953], [8.142, 6.882, 22.224], [1.211, 10.204, 18.435], [7.67, 0.955, 14.518], [10.062, 6.943, 18.241], [4.643, 1.635, 22.22], [4.642, 3.101, 20.831], [2.484, 0.871, 13.995], [4.455, 9.554, 16.746], [9.893, 8.035, 22.658], [2.747, 6.867, 18.1], [8.15, 0.095, 18.396], [6.391, 8.038, 22.646], [4.448, 5.386, 18.508], [4.643, 6.887, 22.215], [8.891, 9.898, 16.649], [6.391, 2.787, 22.655], [6.498, 0.781, 17.107], [1.139, 3.098, 20.831], [9.89, 5.593, 22.594], [8.149, 8.347, 20.833], [10.34, 9.276, 15.531], [9.888, 4.217, 21.124], [9.89, 2.785, 22.651], [9.502, 2.795, 15.557], [9.886, 9.715, 19.044], [10.411, 2.967, 17.328], [2.889, 4.218, 21.124], [1.078, 1.438, 17.632], [2.896, 8.037, 22.645], [7.613, 2.135, 16.063], [9.896, 0.345, 22.603], [1.067, 5.774, 18.516], [4.33, 1.068, 14.952], [2.89, 2.786, 22.651], [2.896, 9.47, 21.12], [8.148, 0.371, 20.646], [4.644, 5.622, 20.638], [8.663, 2.006, 17.927], [1.141, 1.634, 22.223], [2.897, 0.346, 22.588], [5.88, 5.04, 13.63], [6.262, 4.632, 18.919], [9.943, 4.296, 18.877], [5.87, 5.565, 15.566], [6.393, 4.219, 21.125], [8.139, 3.094, 20.831], [1.14, 6.884, 22.222], [4.086, 4.698, 16.457], [5.868, 2.59, 12.52], [8.14, 5.622, 20.642], [4.199, 2.654, 16.193], [1.473, 9.028, 16.728], [3.032, 9.693, 19.006], [1.138, 0.375, 20.642], [6.098, 3.363, 15.759], [6.399, 9.47, 21.12], [3.524, 7.867, 16.562], [5.837, 10.066, 14.678], [9.419, 1.772, 13.257], [2.782, 4.417, 19.04], [8.217, 5.806, 18.369], [5.165, 7.676, 14.834], [2.426, 2.682, 15.158], [6.488, 9.614, 19.03], [0.484, 0.273, 14.472], [1.227, 2.156, 12.844], [1.698, 4.708, 14.75]]}, "structure_after_r2SCAN": {"cell_angstrom": [10.5, 10.5, 28.0], "elements": "O O Si O O O O Si O O O Si O O O Si O Si Si O O O O O O O Si O Si Si O O O Si O O Si O Si O Si O O O O Si O O Si O Si O O O O Si O O Si O O Si Si O O Si Si O Si Si O O O O Hf O O O O O O O O O Hf Hf O Hf Hf O O Hf O Hf O O O Hf O Hf Hf O O O O O O Hf Hf O O O Hf Hf O O Hf O Hf O O Hf O O O Hf O O O O Hf Hf O Hf O O O Hf O O O O Hf Hf Eu Eu O Eu O O O O O Eu", "tags": "1000100110000110010010110010011010101111100110011111001110000100111100112212111222122212111221121121212122212211121212112222122111122211211121211111111111", "positions_angstrom": [[5.645, 7.887, 10.103], [10.329, 9.98, 5.567], [3.38, 1.358, 6.27], [6.757, 5.049, 8.464], [1.228, 9.359, 9.522], [6.169, 8.656, 5.766], [4.841, 9.188, 7.949], [4.287, 7.265, 10.717], [2.879, 6.572, 14.657], [3.032, 5.545, 5.342], [8.821, 7.913, 5.643], [7.364, 7.682, 6.31], [7.902, 3.769, 6.495], [3.308, 9.042, 13.828], [5.014, 1.239, 10.168], [0.332, 0.782, 6.385], [10.494, 8.426, 7.675], [4.019, 2.177, 9.291], [10.331, 9.633, 8.764], [9.469, 2.91, 8.491], [9.344, 4.235, 10.769], [4.723, 3.605, 9.091], [4.285, 5.906, 9.821], [6.886, 9.939, 9.669], [10.488, 4.592, 6.787], [1.016, 7.548, 5.376], [10.303, 3.394, 9.791], [3.54, 8.05, 6.004], [9.413, 3.357, 6.93], [3.885, 7.517, 13.706], [2.682, 2.35, 10.179], [0.295, 0.471, 7.989], [0.341, 2.147, 10.713], [10.304, 8.426, 6.045], [9.733, 7.961, 14.053], [1.853, 0.997, 5.949], [1.609, 9.035, 11.003], [8.348, 0.973, 11.488], [5.149, 1.146, 11.792], [8.002, 3.938, 12.885], [1.844, 1.685, 11.385], [9.912, 2.078, 6.063], [6.963, 6.157, 6.006], [6.306, 4.701, 11.003], [0.906, 4.487, 9.255], [3.625, 4.202, 6.108], [1.872, 6.428, 7.507], [3.01, 8.254, 10.782], [8.042, 10.063, 10.84], [4.333, 6.882, 12.299], [5.555, 4.866, 9.586], [1.647, 10.522, 11.731], [3.558, 1.579, 7.877], [3.666, 2.724, 5.418], [8.952, 6.41, 12.117], [6.235, 8.716, 8.837], [5.787, 10.312, 12.392], [4.324, 0.111, 5.803], [2.386, 6.914, 6.023], [5.187, 4.408, 6.475], [7.48, 7.823, 7.91], [9.494, 7.892, 12.45], [4.714, 9.126, 6.348], [2.556, 3.998, 7.331], [0.475, 8.164, 11.791], [9.248, 4.844, 12.255], [6.398, 3.987, 12.451], [3.583, 1.308, 12.292], [6.7, 4.818, 6.852], [1.29, 4.928, 7.743], [-0.011, 4.457, 13.186], [9.222, 9.597, 9.827], [6.53, 5.283, 22.401], [1.28, 8.037, 20.64], [4.948, -0.167, 18.231], [1.272, 5.309, 20.449], [1.089, 4.402, 16.575], [5.264, 6.597, 17.106], [7.707, 5.474, 16.085], [4.784, 8.039, 20.628], [4.783, 0.064, 20.443], [6.531, 0.033, 22.396], [8.287, 8.898, 12.014], [3.028, 5.284, 22.395], [10.033, 9.157, 20.938], [8.278, 1.32, 22.033], [4.206, 1.581, 17.821], [8.279, 6.569, 22.03], [1.341, 9.916, 18.308], [7.844, 0.82, 14.381], [10.274, 6.681, 18.043], [4.78, 1.322, 22.027], [4.779, 2.788, 20.638], [2.627, 0.679, 13.94], [4.59, 9.297, 16.587], [10.03, 7.722, 22.465], [2.876, 6.594, 17.983], [8.287, -0.155, 18.228], [6.528, 7.724, 22.452], [4.568, 5.127, 18.346], [4.78, 6.574, 22.022], [8.988, 9.663, 16.474], [6.528, 2.474, 22.462], [6.632, 0.572, 16.972], [1.276, 2.785, 20.637], [10.027, 5.28, 22.401], [8.286, 8.034, 20.64], [10.488, 9.137, 15.39], [10.025, 3.904, 20.93], [10.027, 2.472, 22.458], [9.627, 2.652, 15.442], [10.006, 9.428, 18.869], [10.572, 2.706, 17.184], [3.027, 3.905, 20.93], [1.163, 1.12, 17.485], [3.033, 7.723, 22.452], [7.764, 1.939, 15.949], [10.033, 0.031, 22.409], [1.23, 5.471, 18.334], [4.498, 0.838, 14.802], [3.028, 2.473, 22.457], [3.033, 9.156, 20.926], [8.286, 0.058, 20.452], [4.781, 5.309, 20.445], [8.837, 1.736, 17.772], [1.278, 1.32, 22.029], [3.034, 0.032, 22.394], [5.627, 4.832, 13.571], [6.378, 4.352, 18.733], [10.108, 4.017, 18.708], [5.924, 5.351, 15.465], [6.53, 3.905, 20.932], [8.276, 2.78, 20.638], [1.277, 6.571, 22.029], [4.236, 4.407, 16.375], [5.871, 2.485, 12.369], [8.277, 5.308, 20.448], [4.389, 2.386, 16.093], [1.596, 8.78, 16.576], [3.173, 9.382, 18.827], [1.276, 0.062, 20.448], [6.262, 3.153, 15.631], [6.537, 9.157, 20.927], [3.58, 7.647, 16.453], [6.059, 9.829, 14.529], [9.564, 1.81, 13.107], [2.922, 4.125, 18.871], [8.351, 5.647, 18.162], [5.225, 7.462, 14.685], [2.58, 2.381, 15.188], [6.636, 9.329, 18.845], [0.626, 0.154, 14.379], [1.48, 2.236, 12.907], [1.758, 4.346, 14.476]]}, "run_times": ["melt and quench of 2 cells with the learned potential PET-MAD, 64 runs (154 atoms): 1,886 to 5,614 s each on 4 vCPUs (AMD EPYC, Intel Xeon).", "r²SCAN relaxation in VASP, 127 runs (154 atoms): 874 to 3,984 s each on 16 vCPUs (AMD EPYC, Intel Xeon).", "HSE06 single point in VASP, 4 runs (154 atoms): 1,485 to 1,872 s each on 16 vCPUs (AMD EPYC, Intel Xeon)."]}